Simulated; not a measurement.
{"formula": "BaNiGe", "space_group": "Pnma", "property": "relaxed structure and formation energy", "method": {"name": "r²SCAN", "program": "dft", "known_error": "On alloys and other crystals with few anions or none in our tests, it missed measured formation enthalpies by 0.05 eV per atom and volumes by 1.5% on average. Its competing phases and elements may have used one too. Put on one zero, their energies agreed within 0.13 meV per atom in nine of ten, but about one magnetic run in fifty ended in another state."}, "notes": ["A learned potential took the relaxation's first steps, and DFT finished it. No distortion of lower symmetry was looked for, except any that an order of spins or orbitals brings, so the crystal may be unstable against one.", "The hull is built from a list of measured and predicted phases of these elements, in the same method. Most of those were relaxed by a learned potential and then loosely by DFT, which in a few left the potential's cell as it was.", "In our tests the cohesive energies of 22 transition metals missed by 0.4 eV per atom on average, and a compound carries its elements' errors in proportion.", "The states at the Fermi level are averaged over about 0.1 eV.", "The formation energy is relative to bcc Ba, ferromagnetic fcc Ni and diamond Ge."], "values": {"formation_energy_eV_per_atom": -0.548, "energy_above_hull_meV_per_atom": 0, "cohesive_energy_eV_per_atom": 4.07, "band_gap_eV": 0.0, "states_at_fermi_level_per_eV_per_atom": 0.65, "unenhanced_sommerfeld_coefficient_mJ_per_K2_per_mol_of_atoms": 1.52, "density_g_per_cm3": 5.9, "volume_Å3_per_atom": 25.21, "magnetic_order": "none", "dimensions_of_bonding": 3, "is_polar": false, "nearest_neighbours_Å": {"Ni–Ge": 2.3, "Ba–Ni": 3.14}, "neighbours": {"Ba": "5 Ni at 3.14 to 3.75 Å, 7 Ge at 3.50 to 3.73 Å and 2 Ba at 3.88 Å", "Ni": "3 Ge (2 at 2.30 and 1 at 2.34 Å), 2 Ni at 2.57 Å and 5 Ba at 3.14 to 3.75 Å", "Ge": "3 Ni (2 at 2.30 and 1 at 2.34 Å) and 7 Ba at 3.50 to 3.73 Å"}, "shortest_distances_of_other_pairs_Å": {"Ge–Ge": 3.87}, "lowest_mixture_of_other_formulas": [{"formula": "BaNi2Ge2", "space_group": "Cmcm", "share_of_atoms": 0.417, "formation_energy_eV_per_atom": -0.522, "structure_is_by_analogy": true}, {"formula": "BaNi2Ge", "space_group": "Pmmn", "share_of_atoms": 0.333, "formation_energy_eV_per_atom": -0.392, "structure_is_from": "Alexandria"}, {"formula": "Ba2Ge", "space_group": "Pnma", "share_of_atoms": 0.25, "formation_energy_eV_per_atom": -0.64, "structure_is_from": "the Materials Project"}], "energy_above_that_mixture_meV_per_atom": -40}, "measured": ["Measured at an unlisted temperature: a = 5.969 Å, b = 4.195 Å and c = 11.993 Å (Hlukhyy et al., Inorganic Chemistry, 2013; COD 4335167). The relaxed volume is 0.8% larger. In the measured cell, the relaxed fractional coordinates put every atom within 0.04 Å of its measured place.", "Measured: volume 25.03 Å³/atom (293 K, diffraction)."], "structure": {"cell": {"a": 6.014, "b": 4.175, "c": 12.05}, "sites": [["Ba", "4c", 0.1184, 0.25, 0.1484], ["Ni", "4c", 0.0944, 0.25, 0.4594], ["Ge", "4c", 0.3716, 0.25, 0.8811]], "relaxed_in": "r²SCAN", "before_relaxation": {"source": "a measured one from the Crystallography Open Database", "space_group": "Pnma", "cell": {"a": 5.969, "b": 4.195, "c": 11.993}, "sites": [["Ba", "4c", 0.1179, 0.25, 0.148], ["Ni", "4c", 0.096, 0.25, 0.4589], ["Ge", "4c", 0.369, 0.25, 0.8787]]}}, "notes_on_the_results": {"notes": ["Another structure of this formula, one built by analogy with a form of BaPdP, in space group Cmce, lies 11 meV per atom above the crystal.", "The relaxed crystal is itself among the listed phases, and the Materials Project or the COD lists a sample in its space group.", "No lower state came from starting with parallel or opposed spins."]}, "run_times": {"relaxation_and_ground_state": ["r²SCAN single point, 7 runs (12 atoms): from 16 s (96 k-points, light settings) to 46 s (96 k-points, spin-polarised, light settings) on 4 vCPUs (AMD EPYC), summing to 3.5 min.", "r²SCAN single point, 4 runs: from 12 s to 18 s (both of those: 24 atoms, 48 k-points, spin-polarised, light settings) on 16 vCPUs (AMD EPYC), summing to 58 s.", "r²SCAN relaxation (12 atoms, 140 k-points, 6 steps): 11 s on 16 vCPUs (AMD EPYC).", "r²SCAN single point with band energies (12 atoms, 160 k-points, bands at 156 k-points): 16 s on 16 vCPUs (AMD EPYC).", "Together these used 37 vCPU-minutes."]}}